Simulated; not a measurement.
{"formula": "InGa3N4", "space_group": "P3m1", "property": "point defect", "of": {"defect": "Ga vacancy", "site": ["Ga", "1b", "1/3", "2/3", 0.2605]}, "method": {"name": "HSE06 supercell at one k-point, with the atoms held where r²SCAN left them after a search in PBEsol, and corrected for its size", "program": "VASP 6.6.1, with our DFT code for the band gap and the permittivities, and pydefect 0.10.1 for the correction", "known_error": "This sort of defect wasn't checked systematically, but donors' levels deeper than 0.1 eV were 0.3 eV from measured ones on average, and anion vacancies' 0.5 eV; it binds localised holes less deeply than our study in r²SCAN, by up to 2 eV in the widest gaps."}, "notes": ["VASP then ran HSE06 on six of the defect's structures and on the perfect cell, with the atoms held. Those are the states that were stable in r²SCAN or might become so, and the hybrid hasn't tested any other charge. The valence-band top is the perfect cell's highest level, moved by r²SCAN's step from its k-point to the true top, and the gap of 1.9 eV is HSE06's by our DFT code.", "Each charge's spin was chosen at a k-point that splits degenerate levels, and in PBEsol unless another came close there, so a higher one may be the true one. Only the nearest neighbours are listed, so longer bonds may be left out."], "caution": "Some of these results are doubtful; see the notes after them.", "structure": {"cell": {"a": 3.267, "c": 10.718}, "sites": [["In", "1a", 0, 0, 0], ["Ga", "1a", 0, 0, 0.4997], ["Ga", "1b", "1/3", "2/3", 0.2605], ["Ga", "1b", "1/3", "2/3", 0.7387], ["N", "1a", 0, 0, 0.2031], ["N", "1a", 0, 0, 0.6814], ["N", "1b", "1/3", "2/3", 0.4422], ["N", "1b", "1/3", "2/3", 0.9181]], "relaxed_in": "r²SCAN", "starting_structure": "a calculated one from the Alexandria database"}, "values": {"host_band_gap_eV": 1.86, "stable_charges": [1, -1, -2, -3], "further_charges_may_be_stable": true, "transition_levels": [{"charges": "+1/-1", "above_valence_band_eV": 0.68, "below_conduction_band_eV": 1.18}, {"charges": "-1/-2", "above_valence_band_eV": 1.4, "below_conduction_band_eV": 0.46}, {"charges": "-2/-3", "above_valence_band_eV": 1.82, "below_conduction_band_eV": 0.04}]}, "ground_state": {"method": "r²SCAN", "program": "our DFT code", "energy_above_hull_meV_per_atom": 64, "magnetic_order": "none"}, "notes_on_the_results": {"notes": ["Charges from +1 to −3 were calculated, in a supercell of 72 atoms whose images lie 9.8 Å apart. There, at one mean-value k-point, away from Γ, VASP relaxed 32 defect structures with PBEsol, and then, with r²SCAN, the best at each charge that the defect held. A relaxation stops, often at its first step in the second functional, once it is predicted to gain under 4 meV more in the first or 8 meV in the second, and that gain is counted. One that runs out of steps may have up to 50 meV left. The size correction (after Kumagai and Oba) uses a static permittivity of 10.8 to 11.2 by axis. Of three sites it is on the one that is lowest at a charge of −3, by 0.61 and 1.11 eV in PBEsol. Its other charges were started only there, and on another site its levels may differ.", "As the Fermi level rises through the gap, the defect's charge goes from +1 to −1, then −2, then −3. (+1/−1) lies 0.68 eV above the valence-band top and 1.18 eV below the conduction-band bottom. It takes more than one electron at once (negative U), and there the charge 0 lies 0.36 eV higher. (−1/−2) lies 1.40 eV above the valence-band top and 0.46 eV below the conduction-band bottom. (−2/−3) lies 1.82 eV above the valence-band top and 0.04 eV below the conduction-band bottom.", "Counting from the valence-band top, the study from r²SCAN's energies, in the same gap, has (+1/−1) unsettled at 0.49 eV; (−1/−2) unsettled at 1.54 eV; (−2/−3) at 1.83 eV. That study's energy at a charge of −2 isn't plain r²SCAN's, whose self-interaction tends to spread a carrier. The trapped hole's energy is taken from its orbital, as calculated in the same structure without that carrier. Not all of that study's levels are settled.", "At a charge of −3, its 4 nearest N (at first 1.95 to 1.98 Å away) move about 0.2 Å outwards. At a charge of −2, with one unpaired electron and 63% of the atoms' spin on one N, its 4 nearest N (at first 1.95 to 1.98 Å away) move about 0.25 Å outwards. At a charge of −1, with two unpaired electrons and 62% of the atoms' spin on two N, its 4 nearest N (at first 1.95 to 1.98 Å away) move about 0.2 Å outwards. At a charge of +1, one N atom nearby moves 2.2 Å, into the empty site, and then has 2 N at 1.39 Å.", "At a charge of +1, HSE06 leaves a force of 1.6 eV/Å, net of any in the perfect cell, on an atom, so that state might gain up to some tenths of an eV by relaxing. With self-interaction taken out, the study in r²SCAN traps a hole 1.83 eV from the valence-band top, at a charge of −2. Methods can differ by half an eV or more on such a carrier, even on one structure.", "At a charge of −1 or above, the vacancy's holes can bond the anions around it in many ways. So further starting structures brought those anions together, or moved one towards the empty site. The most promising new structures, if any, were also relaxed in r²SCAN, and count where it finds them clearly lower. A still lower one isn't ruled out. That near the conduction-band bottom, and at so high a charge, (−2/−3) may not lie in the gap at all, given the error of the correction for the cell's size.", "The study in r²SCAN has these doubts, which the hybrid hasn't tested. With the Fermi level at the valence-band top, In on Ga's site and a distant vacancy of In together cost 3.6 eV less, so there this vacancy may turn into such a pair. With the Fermi level at the valence-band top, N on Ga's site and a distant vacancy of N together cost 2.9 eV less, so there this vacancy may turn into such a pair.", "The remaining notes are on the crystal's structure and ground state.", "At its size, the gap in r²SCAN is typically 20 to 40% too narrow, by our tests, and can be under half the real one."]}, "run_times": {"this_property": ["Our DFT code, r²SCAN single point (8 atoms, 144 k-points): 4 s on 4 vCPUs (AMD EPYC).", "Our DFT code, HSE06 single point (8 atoms, 192 k-points): 21 s on 16 vCPUs (AMD EPYC).", "Our DFT code, r²SCAN single point with band energies (8 atoms, 225 k-points, bands at 4 k-points): 5 s on 4 vCPUs (AMD EPYC).", "Our DFT code, r²SCAN DFPT Γ-point phonons, permittivity and Born charges with their ground state (8 atoms, 225 k-points, 972-point k-mesh for the density and further k-points of its own for the field's response): 68 s on 16 vCPUs (AMD EPYC).", "pydefect, finite-size charge corrections, 41 runs: 2 to 4 s each on 4 vCPUs, summing to 1.9 min.", "Its runs, timed or not, include those on the perfect crystal, and the semilocal search for the defect's structures."]}}